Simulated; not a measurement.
{"fragment": "Mo(CH3C(CH2)(CH3)N)((CH3)3CN)(N(CH3)2)2", "formula": "MoC12H29N4", "face": "Mo₃Si(110)", "about": "Part of a network of reactions for the thermal atomic layer deposition of Mo3Si on itself. The slab was cut from the crystal at rev-vdW-DF2's lattice (a = 4.891 Å), and is 6.7 Å thick, with its lowest 44% of atoms held and Si outermost. In rev-vdW-DF2 it had the lowest surface energy of 15 endings of 5 low-index faces that aren't polar, each in its smallest cell, at chemical potentials midway between those of the film's equilibria with its two neighbouring solids. In rev-vdW-DF2's tests of this slab with Cl, CO and an adatom, a finer k-mesh than the energies' moved an energy of adsorption by up to 0.008 eV (0.5%), a wider cell (where the site was the same) by 0.005 eV (0.3%), and more held layers by 0.05 eV (3.1%), where the percentages are of those energies' mean size.", "method": "Plane-wave PAW DFT. rev-vdW-DF2 made the structures and vibrations, from starts that learned potentials proposed, and r²SCAN+rVV10, optB88-vdW and RPBE are single points on those structures. optB88-vdW is close kin to rev-vdW-DF2, so their agreement shows little, and RPBE has no dispersion, so it binds large fragments too weakly. A star marks what is adsorbed. Each fragment is alone in its cell on a clean face, where a film that grows is crowded and rough. Energies are electronic, with no zero-point energy unless they say so. The slab is Mo72Si36, with its lowest 48 atoms held, in a cell of 2.03 nm² by 27.5 Å, with a dipole correction. Its k-mesh is 2×2 shifted for structures and 2×2 shifted for energies, which are extrapolated from a Gaussian smearing of 0.2 eV. Each energy had a search for lower electronic states. rev-vdW-DF2's also tested for a magnet, and the other methods have spin only where it found one. Free molecules and solids were relaxed in rev-vdW-DF2 too, in cells and meshes of their own, and each method has one cutoff for them and the slab. Atoms count as bonded within 1.22 times the sum of their covalent radii plus 0.1 Å, and hollows of different stacking aren't told apart. Wavenumbers are with the slab held still, so by the reduced mass the stretch of a bond to one of its atoms is too low, by up to about half where that atom is much the lighter.", "search": "The learned potential PET-MAD relaxed 112 starts, which were made by docking it at random sites. It then tried 96 changes to the lowest. Another learned potential relaxed 144 more starts. DFT relaxed 3 of the proposed structures.", "known_errors": ["Against 9 binding energies of H, O and small molecules on Ru, Rh and Ir, derived from measurements, the mean absolute error was 0.33 eV (29% of the mean size) in rev-vdW-DF2, 0.49 (43%) in r²SCAN+rVV10, 0.33 (29%) in optB88-vdW and 0.29 (25%) in RPBE. In rev-vdW-DF2, all of them were too strong. RPBE's error is mostly that of NH₃ and two alkanes, which it binds too weakly or not at all. In rev-vdW-DF2, 7 differences between them of over 0.2 eV (0.61 on average) were 25% off, and 100% had the right sign. So rev-vdW-DF2 missed our pass mark (0.2 eV and 25%, with differences under 50% off and 85% right in sign). Trends between faces are barely tested. No measured case had a halogen, a precursor or a large ligand, or was on Mo or a compound.", "In all 26 whole reactions that were checked against tabulated enthalpies (of metal halides, carbonyls and RuO₄), all four methods put the way from the gaseous precursor to the film too far uphill, by a mean 1.6 to 1.9 eV a molecule (47% to 57% of the mean size). Their spread doesn't show this error, and how it's shared among the steps is unknown.", "A random 75 early fragments were searched again, about three times as hard and from another seed. In rev-vdW-DF2 that found a state over 0.1 eV lower (3% of a mean formation energy) in 6 of them, by at most 0.8 eV. The larger ones among them had had about 50 to 65 starts on PET-MAD, where later ones have 112."], "first_starts_that_became_something_else_on_PET-MAD": {"Mo(CH3C(CH2)(CH3)N)((CH3)3CN)(N(CH3)2)* + N(CH3)2*": 21, "Mo(CH3C(CH2)(CH3)N)(N(CH3)2)2* + (CH3)3CN*": 4, "Mo(cyclo[C(CH3)2CH2N])((CH3)3CN)(N(CH3)2)* + N(CH3)2*": 3, "Mo(cyclo[C(CH3)2CH2N])((CH3)3CN)(N(CH3)2)2*": 3, "others": 3}, "formation_energy_eV": {"reaction": "Mo(solid) + 12 CH4(g) + 4 NH3(g) → Mo(CH3C(CH2)(CH3)N)((CH3)3CN)(N(CH3)2)2* + 15.5 H2(g)", "rev-vdW-DF2": 7.39, "r²SCAN+rVV10": 8.6, "optB88-vdW": 6.92, "RPBE": 13.52, "range": "6.60 eV, 72% of their mean size (1.68 eV without RPBE)", "signs": "agree"}, "in_rev-vdW-DF2": {"bonded": "Mo to 2 Mo and 2 Si; C to 1 Si; N to 1 Mo; N to 1 Si (×2)", "bonds_to_the_slab_Å": {"Mo1–Mo(s)": [2.63, 2.97], "Mo1–Si(s)": [2.71, 2.87], "C2–Si(s)": [1.92], "N14–Mo(s)": [2.04], "N28–Si(s)": [1.77], "N42–Si(s)": [1.83]}, "own_bonds_Å": {"C2–C5": 1.53, "C5–C6": 1.53, "C5–C10": 1.54, "Mo1–N14": 1.95, "C5–N14": 1.51, "C15–C19": 1.54, "C19–C20": 1.54, "C19–C24": 1.54, "Mo1–N28": 2.0, "C19–N28": 1.49, "Mo1–N33": 1.99, "C29–N33": 1.45, "N33–C34": 1.45, "Mo1–N42": 2.5, "C38–N42": 1.47, "N42–C43": 1.47}, "bader_charge_e": -2.22, "bader_charges_e": {"Mo1": 1.41, "C2": -0.61, "C5": 0.33, "C6": 0.02, "C10": 0.03, "N14": -1.09, "C15": 0.02, "C19": 0.36, "C20": 0.01, "C24": 0.03, "N28": -1.49, "C29": 0.34, "N33": -1.06, "C34": 0.33, "C38": 0.31, "N42": -1.36, "C43": 0.28}, "work_function_eV": {"clean": 4.7, "with_it": 3.88}, "d_band_centre_of_the_bonded_atoms_when_clean_eV": -0.28, "largest_move_of_a_slab_atom_Å": 0.31, "poses_and_their_eV_above_it_on_the_structures_mesh": [["Mo to 2 Mo and 2 Si; C to 1 Si; N to 1 Mo; N to 1 Si (×2)", 0.0], ["Mo to 2 Mo and 2 Si; C to 1 Si; N to 1 Mo; N to 1 Si (×2)", 0.05]], "structure_Å": "Mo1 0.00 0.00 1.82; C2 3.60 -2.48 1.92; H3 4.01 -3.32 2.50; H4 4.37 -1.69 1.86; C5 2.31 -1.96 2.55; C6 1.40 -3.15 2.85; H7 0.55 -2.84 3.46; H8 1.01 -3.60 1.92; H9 1.96 -3.93 3.39; C10 2.62 -1.26 3.88; H11 1.71 -0.83 4.32; H12 3.01 -2.01 4.60; H13 3.37 -0.48 3.77; N14 1.64 -1.02 1.59; C15 -3.51 -2.07 2.67; H16 -3.72 -1.00 2.58; H17 -3.82 -2.56 1.72; H18 -4.12 -2.49 3.48; C19 -2.02 -2.33 2.93; C20 -1.80 -3.86 2.85; H21 -1.78 -4.20 1.80; H22 -0.88 -4.19 3.33; H23 -2.64 -4.37 3.35; C24 -1.71 -1.86 4.36; H25 -2.11 -0.85 4.54; H26 -0.64 -1.85 4.58; H27 -2.20 -2.54 5.07; N28 -1.21 -1.60 1.92; C29 -0.23 1.34 4.56; H30 -0.65 0.75 5.39; H31 0.85 1.16 4.52; H32 -0.39 2.41 4.81; N33 -0.87 1.00 3.30; C34 -2.25 1.45 3.26; H35 -2.30 2.56 3.25; H36 -2.76 1.08 2.36; H37 -2.81 1.11 4.15; C38 2.92 1.81 2.45; H39 3.56 2.66 2.13; H40 3.38 0.88 2.11; H41 2.85 1.82 3.55; N42 1.58 1.94 1.86; C43 1.01 3.25 2.22; H44 -0.02 3.34 1.82; H45 0.92 3.35 3.32; H46 1.64 4.08 1.86; Mo(s) -0.98 0.74 -0.51; Mo(s) 1.70 -0.89 -0.44; Si(s) -1.10 -1.84 0.17; Si(s) 1.50 1.69 0.05; Si(s) 3.23 -2.96 0.10"}, "run_times": ["a search for a fragment's poses with the learned potential PET-MAD (154 atoms): 1,707 s on 16 vCPUs (AMD EPYC).", "relaxations with a learned potential, and not DFT (154 atoms): 44 s on one shared H100.", "rev-vdW-DF2 relaxation of a slab, 4 runs (108 to 154 atoms): 55 to 802 s each on 16 vCPUs (AMD EPYC).", "rev-vdW-DF2 single point on a slab, with a search for lower electronic states, 3 runs (108 to 154 atoms): 47 to 396 s each on 16 vCPUs (AMD EPYC).", "r²SCAN+rVV10 single point on a slab, with a search for lower electronic states, 2 runs (108 to 154 atoms): 133 to 667 s each on 16 vCPUs (AMD EPYC, Intel Xeon).", "optB88-vdW single point on a slab, with a search for lower electronic states, 2 runs (108 to 154 atoms): 56 to 86 s each on 16 vCPUs (AMD EPYC).", "RPBE single point on a slab, with a search for lower electronic states, 2 runs (108 to 154 atoms): 42 to 199 s each on 16 vCPUs (AMD EPYC, Intel Xeon).", "rev-vdW-DF2 force constants of an adsorbate by finite differences in the DFT code, 8 runs (154 atoms): 1,353 to 3,407 s each on 16 vCPUs (AMD EPYC, Intel Xeon)."]}